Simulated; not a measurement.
{"formula": "HgZnS2", "space_group": "P3m1", "property": "relaxed structure and formation energy", "method": {"name": "r²SCAN", "program": "dft", "known_error": "On compounds other than oxides and halides in our tests, it missed measured formation enthalpies by 0.06 eV per atom and volumes by 1.6% on average. Its competing phases and elements may have used any of our builds. Put on one zero, their energies agreed within 0.13 meV per atom in nine of ten, but about one magnetic run in fifty ended in another state."}, "notes": ["A learned potential took the relaxation's first steps, and DFT finished it. No distortion of lower symmetry was looked for, except any that an order of spins or orbitals brings, so the crystal may be unstable against one.", "The values with spin–orbit coupling rest on a further run, with no atom moved. All the others leave it out.", "The hull is built from a list of measured and predicted phases of these elements, in the same method. Most of those were relaxed by a learned potential and then loosely by DFT, which in a few left the potential's cell as it was.", "A label such as S1 counts that element's sites, in the structure's order.", "The formation energy is relative to solid Hg, hcp Zn and orthorhombic S₈."], "caution": "Some of these results are doubtful; see the notes after them.", "values": {"formation_energy_eV_per_atom": -0.555, "energy_above_hull_meV_per_atom": 56, "cohesive_energy_eV_per_atom": 2.52, "band_gap_eV": 0.82, "gap_is_direct": true, "least_direct_gap_eV": 0.82, "density_g_per_cm3": 6.06, "volume_Å3_per_atom": 22.6, "magnetic_order": "none", "formation_energy_with_spin_orbit_eV_per_atom": -0.565, "band_gap_with_spin_orbit_eV": 0.8, "least_direct_gap_with_spin_orbit_eV": 0.8, "dimensions_of_bonding": 3, "is_polar": true, "nearest_neighbours_Å": {"Zn–S": 2.32, "Hg–S": 2.52}, "neighbours": {"Hg": "4 S (1 at 2.52 and 3 at 2.54 Å) [HgS₄ tetrahedron, angles 103 to 115°]", "Zn": "4 S (1 at 2.32 and 3 at 2.40 Å) [ZnS₄ tetrahedron]", "S1": "3 Zn at 2.40 Å and 1 Hg at 2.52 Å", "S2": "1 Zn at 2.32 Å and 3 Hg at 2.54 Å"}, "shortest_distances_of_other_pairs_Å": {"Hg–Zn": 3.95, "Hg–Hg": 3.97, "Zn–Zn": 3.97}, "lowest_mixture_of_other_formulas": [{"formula": "HgS", "space_group": "P3_221", "share_of_atoms": 0.5, "formation_energy_eV_per_atom": -0.24, "structure_is_from": "the Materials Project"}, {"formula": "ZnS", "space_group": "F-43m", "share_of_atoms": 0.5, "formation_energy_eV_per_atom": -0.982, "structure_is_from": "the Materials Project"}], "energy_above_that_mixture_meV_per_atom": 56}, "structure": {"cell": {"a": 3.967, "c": 6.634}, "sites": [["Hg", "1a", 0, 0, 0], ["Zn", "1b", "1/3", "2/3", 0.486], ["S", "1a", 0, 0, 0.3799], ["S", "1b", "1/3", "2/3", 0.8355]], "relaxed_in": "r²SCAN", "before_relaxation": {"source": "a calculated one from the Open Quantum Materials Database", "space_group": "P3m1", "cell": {"a": 4.019, "c": 6.652}, "sites": [["Hg", "1a", 0, 0, 0], ["Zn", "1b", "1/3", "2/3", 0.4883], ["S", "1a", 0, 0, 0.3841], ["S", "1b", "1/3", "2/3", 0.8405]]}}, "notes_on_the_results": {"notes": ["Through its 4 S, Hg shares corners with 6 Hg (Hg–S–Hg 103°) and 6 Zn. Through its 4 S, Zn shares corners with 6 Hg and 6 Zn (Zn–S–Zn 112°).", "Another structure of this formula, one built by analogy in space group P-4m2, lies 22 meV per atom below the crystal. That structure has a formation energy of −0.577 eV per atom and 22.6 Å³ per atom, and is listed with 4 atoms in its primitive cell. On its own mesh of k-points, that structure's gap is 0.9 eV in r²SCAN (a full calculation, which looks between those k-points, may find it up to 1 eV narrower, or closed).", "No moments survive from a start with parallel spins.", "The band gap is direct, at Γ.", "Without spin–orbit coupling, a narrow gap in r²SCAN of a compound of Sb, Te, Hg or Tl can be too wide as well as too narrow."]}, "run_times": {"relaxation_and_ground_state": ["The learned potential PET-MAD, first guess at the structure, which DFT may not use (4 atoms): 11 s on 4 vCPUs (AMD EPYC).", "r²SCAN single point, 4 runs (4 atoms): from 5 s (196 k-points) to 7 s (450 k-points) on 4 vCPUs (AMD EPYC), summing to 26 s.", "r²SCAN relaxation (4 atoms, 243 k-points, 5 steps): 9 s on 4 vCPUs (AMD EPYC).", "r²SCAN single point with band energies, 2 runs (4 atoms, 288 k-points): 6 s (bands at 3 k-points) and 14 s (bands at 161 k-points) on 4 vCPUs (AMD EPYC).", "r²SCAN+SOC single point with band energies (4 atoms, 196 k-points, bands at 7 k-points): 11 s on 4 vCPUs (AMD EPYC).", "Together these used 5.1 vCPU-minutes."]}}